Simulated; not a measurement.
{"material": "amorphous Si₂₆Te₇₄", "family": "selector and phase-change alloys", "design": {"base": "Te", "second": "Si", "second_percent": 26, "third": null, "third_percent": 0, "fourth": null, "fourth_percent": 0}, "nominal_atomic_percent": {"Si": 26.0, "Te": 74.0}, "method": "One cell of this glass, which learned potentials quenched from the melt and DFT then relaxed. One cell's values scatter about the glass's. The melts were cooled under a load, which was chosen to bring six trial glasses near their measured densities. So fast a quench leaves more disorder than a real glass has, and the composition may really crystallise or unmix. VASP then calculated the cells in r²SCAN+rVV10 at one k-point, without spin. A cell counts as relaxed if no force is over 0.15 eV/Å. A learned potential proposes how the ions follow a strain or a field, and directions in which it slides are pinned. That can leave one cell's modulus a fifth too high. The moduli are Voigt's averages, an upper bound. Neighbours are counted within 0.4 Å of the sum of their covalent radii but not across four-membered rings, and their means are over the atoms. The mean bond length averages each kind of bond's median. The formation energy is from the elements' crystals and molecules, whose runs had their own cutoff and k-meshes, with no correction. The electrons' responses are plain r²SCAN's. The spectrum is of independent electrons on a finer mesh, with the empty bands raised by HSE06's shift. Tauc's line is fitted where α is 100,000 to 400,000 per cm. The index is at 1550 nm, from that spectrum alone. The index leaves out the defects' absorption, below the Tauc gap or under 0.25 eV in r²SCAN. A nearly gapless cell's index can be a fifth from the others'.", "check_against_measurements": {"summary": "Against measurements on chalcogenide films and glasses, this method's mean error, and its root-mean-square error in a change, were: density 3% low and 4% (32 cases, and 1 with no value); Young's modulus 14% low and 20% (32 cases); index 7% high and 11% (18 cases); dielectric constant κ 4% high and 24% (8 cases, and 2 with no value); Tauc gap 22% low and 29% (27 cases). Over amorphous materials of all sorts, they were 1% high and 2% for 50 bond lengths, and 1% high and 13% for 53 coordination numbers. Between like materials the Tauc gap did no better than predicting no change. There were too few cases to judge dielectric constant κ. No formation energy or thermal conductivity was compared.", "properties": {"density": {"bar": "met", "least_change_taken_as_resolved": "10%"}, "Young's modulus": {"bar": "missed, with an error in a change of 20%, against a bar of 13% and 44% for predicting no change", "least_change_taken_as_resolved": "22%"}, "refractive index": {"bar": "missed, with an error in a change of 11%, against a bar of 3.5% and 22% for predicting no change", "least_change_taken_as_resolved": "13%"}, "mean bond length": {"bar": "missed, with an error in a change of 2.7% among films, against a bar of 2% and 22% for predicting no change", "least_change_taken_as_resolved": "4%"}, "mean coordination number": {"bar": "missed, with an error in a change of 13% (15% among films), against a bar of 10% and 69% for predicting no change", "least_change_taken_as_resolved": "17%"}}, "failed": {"Tauc gap, between like materials": "an error in a change of 29%, against a bar of 9% and 24% for predicting no change"}}, "atoms_in_the_cell": {"Si": 26, "Te": 74}, "density_g_per_cm3": 4.774, "youngs_modulus_gpa": 18.509, "mean_coordination": 2.56, "mean_bond_length_angstrom": 2.597, "formation_energy_ev_per_atom": 0.046, "refractive_index": 3.551, "tauc_gap_ev": 0.897, "bulk_modulus_gpa": 14.183, "shear_modulus_gpa": 7.216, "hse06_gap_between_levels_at_gamma_ev": 0.305, "failures": ["It gave no response to a field. Its gap in r²SCAN is under 0.25 eV, which is too narrow for a finite field."], "structure_from_the_learned_potential": {"cubic_cell_side_angstrom": 15.212, "positions_angstrom": {"Si": [[11.498, 13.724, 7.204], [2.903, 4.349, 4.107], [14.006, 4.623, 10.197], [2.143, 3.48, 10.883], [11.233, 10.645, 13.571], [1.204, 8.796, 1.319], [6.267, 14.52, 0.589], [3.728, 8.933, 10.514], [6.156, 3.176, 6.444], [14.254, 13.24, 9.554], [6.044, 11.878, 10.147], [9.108, 5.689, 11.051], [14.883, 10.439, 0.556], [12.115, 13.891, 4.979], [0.131, 2.542, 2.424], [12.503, 1.877, 0.021], [12.141, 5.127, 8.83], [8.378, 13.634, 5.247], [14.219, 0.567, 2.896], [1.742, 5.684, 11.595], [8.58, 1.179, 14.702], [2.374, 12.076, 9.695], [6.862, 11.867, 5.71], [12.8, 7.244, 6.453], [1.201, 7.82, 4.466], [4.381, 11.484, 8.558]], "Te": [[8.765, 6.582, 0.441], [9.994, 10.097, 0.501], [5.705, 5.172, 7.922], [7.732, 4.79, 2.239], [13.653, 9.741, 13.574], [8.439, 3.446, 5.543], [6.208, 1.323, 8.191], [12.459, 7.871, 0.831], [5.555, 10.081, 11.841], [7.452, 8.271, 4.42], [7.94, 7.47, 9.688], [10.185, 3.815, 9.707], [10.267, 12.504, 3.944], [5.75, 14.23, 10.961], [2.545, 13.994, 11.339], [8.738, 13.607, 12.03], [12.718, 4.709, 6.405], [15.188, 2.413, 9.892], [0.21, 6.687, 9.876], [13.408, 1.738, 12.874], [4.848, 13.275, 14.091], [3.599, 2.346, 12.398], [0.902, 12.595, 0.319], [0.883, 12.951, 7.86], [4.475, 2.459, 4.668], [4.702, 12.957, 6.545], [13.302, 4.523, 12.67], [11.037, 8.25, 4.919], [4.175, 9.032, 8.037], [6.209, 1.789, 0.145], [11.42, 13.082, 12.992], [0.113, 6.799, 2.456], [3.501, 1.161, 8.278], [7.161, 0.306, 4.086], [4.091, 6.569, 11.33], [12.67, 15.095, 8.921], [2.28, 2.025, 1.23], [6.539, 10.775, 3.44], [12.973, 11.113, 9.848], [9.009, 1.127, 12.204], [14.175, 12.398, 4.575], [1.473, 10.02, 10.892], [5.259, 13.876, 2.823], [8.402, 11.801, 9.258], [7.595, 11.13, 14.702], [8.765, 14.125, 0.589], [6.704, 6.656, 13.83], [10.014, 9.495, 11.654], [13.143, 14.761, 0.838], [10.884, 6.928, 12.449], [3.584, 11.456, 0.648], [0.536, 3.637, 4.641], [11.889, 7.642, 8.778], [2.266, 9.868, 3.367], [10.202, 2.834, 0.478], [15.008, 13.567, 11.915], [0.88, 5.998, 13.971], [11.682, 11.202, 7.41], [11.359, 6.375, 2.976], [8.377, 5.999, 7.2], [13.148, 10.257, 2.403], [2.739, 8.057, 14.661], [9.31, 14.946, 7.189], [3.082, 6.447, 5.516], [2.937, 3.882, 8.399], [14.954, 8.592, 6.404], [7.465, 4.308, 12.34], [5.742, 6.31, 3.335], [12.341, 1.125, 4.487], [3.226, 4.614, 1.583], [5.927, 9.179, 0.429], [7.848, 10.048, 7.111], [0.778, 14.402, 3.999], [13.591, 3.858, 1.194]]}}, "structure_relaxed_by_dft": {"cubic_cell_side_angstrom": 15.238, "positions_angstrom": {"Si": [[11.486, 13.644, 7.291], [2.917, 4.35, 3.98], [14.107, 4.488, 10.154], [2.278, 3.436, 10.935], [11.169, 10.634, 13.566], [1.227, 8.768, 1.282], [6.194, 14.927, 0.658], [3.703, 8.913, 10.5], [6.072, 3.161, 6.385], [14.317, 13.199, 9.659], [6.027, 11.92, 10.217], [9.183, 5.576, 11.004], [14.886, 10.374, 0.518], [12.106, 13.876, 5.06], [0.117, 2.47, 2.42], [12.575, 1.832, 15.171], [12.252, 5.037, 8.783], [8.399, 13.733, 5.248], [14.193, 0.527, 2.928], [1.764, 5.64, 11.595], [8.51, 1.541, 14.605], [2.445, 12.025, 9.671], [6.886, 11.961, 5.625], [12.83, 7.301, 6.448], [1.234, 7.841, 4.472], [4.476, 11.446, 8.529]], "Te": [[8.989, 6.527, 0.249], [9.981, 10.618, 0.584], [5.582, 5.16, 7.892], [8.169, 5.169, 2.551], [13.577, 9.675, 13.598], [8.462, 3.48, 5.692], [6.08, 1.325, 8.145], [12.474, 7.81, 0.798], [5.393, 10.174, 11.928], [7.3, 8.25, 4.928], [7.939, 7.414, 9.807], [10.25, 3.762, 9.587], [10.26, 12.567, 3.946], [5.522, 14.299, 10.794], [2.684, 13.857, 11.404], [8.756, 13.418, 12.354], [12.77, 4.767, 6.317], [0.142, 2.294, 9.933], [0.318, 6.518, 9.737], [13.589, 1.618, 12.861], [4.705, 13.727, 14.227], [3.823, 2.291, 12.366], [0.793, 12.647, 0.432], [0.919, 13.044, 7.932], [4.545, 2.475, 4.49], [4.614, 12.82, 6.423], [13.354, 4.421, 12.614], [11.051, 8.234, 4.872], [4.357, 8.973, 8.069], [6.318, 2.224, 0.444], [11.428, 13.034, 12.751], [0.109, 6.827, 2.488], [3.35, 1.198, 8.13], [7.492, 0.489, 4.009], [4.098, 6.579, 11.386], [12.637, 14.981, 9.051], [2.262, 1.914, 1.229], [6.829, 10.724, 3.427], [13.145, 10.982, 9.815], [8.33, 1.574, 12.086], [14.132, 12.378, 4.57], [1.411, 9.939, 10.737], [5.394, 14.165, 2.922], [8.535, 11.867, 9.843], [7.47, 10.919, 14.629], [8.671, 14.418, 0.288], [6.575, 6.749, 14.227], [9.881, 9.351, 11.683], [13.082, 14.749, 0.886], [10.9, 6.797, 12.463], [3.523, 12.09, 0.935], [0.561, 3.638, 4.588], [11.982, 7.552, 8.834], [2.353, 9.828, 3.308], [10.333, 2.934, 0.392], [15.02, 13.451, 12.022], [0.727, 6.11, 13.86], [11.613, 11.096, 7.522], [11.64, 6.256, 3.071], [8.331, 6.012, 7.135], [13.095, 10.197, 2.324], [2.766, 7.972, 14.688], [9.258, 14.818, 7.353], [3.122, 6.42, 5.453], [2.874, 3.934, 8.401], [15.011, 8.651, 6.388], [7.301, 4.203, 12.045], [5.849, 6.317, 3.341], [12.354, 1.091, 4.564], [3.113, 4.55, 1.429], [5.975, 8.948, 0.631], [8.02, 10.309, 7.117], [0.719, 14.385, 4.036], [13.675, 3.809, 1.135]]}}, "run_times": ["melt and quench on a learned NEP in LAMMPS, and an anneal on PET-MAD-S 1.6, 6 runs (100 atoms): 993 to 1,382 s each on 4 vCPUs (AMD EPYC).", "r²SCAN+rVV10 relaxation in VASP, 6 runs (100 atoms): 859 to 2,470 s each on 16 vCPUs (AMD EPYC, Intel Xeon).", "r²SCAN response to a field in VASP, with no result, 3 runs: 78 to 95 s each on 16 vCPUs (Intel Xeon).", "r²SCAN+rVV10 elastic constants in VASP, 6 runs (100 atoms): 803 to 1,600 s each on 16 vCPUs (AMD EPYC, Intel Xeon).", "HSE06 levels in VASP, 4 runs (100 atoms): 147 to 235 s each on 16 vCPUs (AMD EPYC, Intel Xeon).", "r²SCAN optical spectrum in VASP, 4 runs (100 atoms): 489 to 866 s each on 16 vCPUs (AMD EPYC, Intel Xeon).", "r²SCAN response to a field in VASP (100 atoms): 3,087 s on 16 vCPUs (AMD EPYC).", "r²SCAN+rVV10 force constants in VASP (100 atoms): 607 s on 16 vCPUs (Intel Xeon)."]}